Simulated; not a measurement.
{"formula": "Ba2Ni(OH)6", "space_group": "P2_1/c", "property": "dielectric response", "method": {"name": "r²SCAN+U (U = 2.4 eV on Ni) finite displacements for the vibrations and the Born charges, by forces and Berry phases, and HSE06 perturbation theory for the electronic permittivity, at 0 K, in its magnetic order", "program": "dft", "known_error": "In our tests of this method on magnetic insulators in which HSE06 gave a value, most of them with a U, the electronic permittivity was typically 5% from the measured one (12 crystals, whose mean errors reached 10%), and the static one typically 7% (15, many measured at room temperature, whose mean errors reached 21%), but no tested crystal was molecular or hydrogen-bonded."}, "notes": ["Perturbation theory here doesn't take r²SCAN with spin, so the electronic permittivity is HSE06's, on the same structure.", "Harmonic stretches of bonds to H lie several per cent above the real ones.", "Any group that turns in the real crystal, and would add to the static permittivity, is held here in one orientation.", "The indices and the reflectance, at normal incidence, hold well below the gap and above the vibrations, and the polarisability is by Clausius and Mossotti's relation. A single permittivity is a mean over directions, and the single index and the reflectance follow from the mean electronic permittivity. The principal indices are listed lowest first, and the birefringence is their spread.", "Tensors have x along a and y in the plane of a and b, and a Born tensor is that of the atom at its site's listed position, with a row for each direction of the field. An element's sites are numbered in the structure's order.", "The listed frequencies are harmonic, at Γ and transverse, with each degenerate set given once. Stability away from Γ wasn't calculated.", "The remaining notes are on the crystal's structure and ground state.", "In our tests on oxides of divalent Mn or Ni, the gap in r²SCAN with a U was mostly too narrow, by up to 1.8 eV.", "r²SCAN+U can choose the wrong magnetic order, or give one to a crystal that really has none."], "values": {"static_permittivity": 12.1, "electronic_permittivity": 3.01, "ionic_permittivity": 9.07, "refractive_index": 1.73, "principal_refractive_indices": [1.728, 1.736, 1.74], "birefringence": 0.012, "reflectance_below_the_gap": 0.072, "electronic_polarisability_Å3_per_formula_unit": 15.2, "static_permittivity_tensor": [[12.6, 0, 1.0], [0, 10.4, 0], [1.0, 0, 13.2]], "electronic_permittivity_tensor": [[3.03, 0, 0], [0, 2.99, 0], [0, 0, 3.01]], "born_charges_e": [{"site": "Ba", "mean": 2.66, "tensor": [[2.66, -0.09, 0], [-0.1, 2.67, -0.11], [0.02, -0.09, 2.66]]}, {"site": "Ni", "mean": 1.96, "tensor": [[1.96, 0.08, -0.05], [-0.02, 1.94, 0.01], [0.08, -0.02, 1.97]]}, {"site": "O1", "mean": -1.58, "tensor": [[-1.59, -0.16, 0.14], [-0.14, -1.5, -0.07], [0.12, 0, -1.64]]}, {"site": "O2", "mean": -1.52, "tensor": [[-1.42, -0.02, -0.2], [0.01, -1.63, 0.02], [-0.23, -0.01, -1.52]]}, {"site": "O3", "mean": -1.65, "tensor": [[-1.76, -0.13, 0.09], [-0.09, -1.55, -0.13], [0.05, -0.17, -1.63]]}, {"site": "H1", "mean": 0.38, "tensor": [[0.34, -0.01, -0.11], [-0.01, 0.35, -0.02], [-0.12, -0.02, 0.45]]}, {"site": "H2", "mean": 0.38, "tensor": [[0.38, 0.05, 0.06], [0.05, 0.4, 0.08], [0.06, 0.08, 0.35]]}, {"site": "H3", "mean": 0.35, "tensor": [[0.42, 0.06, 0.04], [0.05, 0.3, 0.07], [0.06, 0.08, 0.34]]}], "infrared_active_frequencies_cm-1": [85, 86, 89, 118, 120, 130, 134, 138, 157, 184, 188, 225, 227, 235, 245, 258, 263, 281, 286, 288, 294, 307, 335, 340, 347, 384, 385, 599, 609, 646, 661, 688, 695, 724, 742, 774, 787, 858, 878, 3682, 3683, 3708, 3709, 3732, 3732], "permittivity_that_each_adds": [0.54, 0.0, 0.37, 0.19, 1.58, 1.23, 0.3, 0.78, 0.59, 0.91, 0.32, 0.01, 0.03, 0.01, 0.23, 0.27, 0.05, 0.37, 0.26, 0.22, 0.16, 0.0, 0.02, 0.08, 0.0, 0.03, 0.09, 0.02, 0.02, 0.12, 0.0, 0.08, 0.05, 0.02, 0.0, 0.04, 0.0, 0.04, 0.0, 0.0, 0.0, 0.0, 0.0, 0.0, 0.0], "other_optical_frequencies_cm-1": [63, 76, 87, 94, 96, 119, 174, 176, 181, 194, 196, 208, 219, 221, 248, 257, 278, 288, 298, 304, 323, 330, 396, 403, 564, 589, 621, 641, 679, 679, 714, 724, 816, 818, 895, 908, 3678, 3679, 3709, 3711, 3730, 3731], "highest_polar_longitudinal_frequency_cm-1": 3738}, "structure": {"cell": {"a": 5.983, "b": 6.26, "c": 10.329, "beta": 125.08}, "sites": [["Ba", "4e", 0.2686, 0.0636, 0.7473], ["Ni", "2a", 0, 0, 0], ["O", "4e", 0.1636, 0.0118, 0.2414], ["O", "4e", 0.2187, 0.7267, 0.0357], ["O", "4e", 0.3415, 0.2056, 0.042], ["H", "4e", 0.2675, 0.1762, 0.4684], ["H", "4e", 0.3194, 0.5801, 0.8075], ["H", "4e", 0.3054, 0.7224, 0.9807]], "relaxed_in": "r²SCAN+U (U = 2.4 eV on Ni)", "starting_structure": "a measured one from the Crystallography Open Database"}, "ground_state": {"method": "r²SCAN+U", "program": "dft", "energy_above_hull_meV_per_atom": 0, "magnetic_order": "antiferromagnetic"}, "notes_on_the_results": {"notes": ["Of the 9.07 that the ions add to the mean permittivity, 1.58 comes from the vibration at 120 cm⁻¹ (kinetic energy 41% Ni, 31% Ba and 26% O), 1.23 from that at 130 cm⁻¹ (34% Ba, 34% Ni and 30% O) and 0.91 from that at 184 cm⁻¹ (50% O and 40% Ni). The lowest vibration that adds 0.1 or more is at 85 cm⁻¹ (69% Ba, 18% Ni and 12% O), and adds 0.54. The polar vibrations' mean frequency, weighted by what each adds and taken over inverse squares, is 140 cm⁻¹.", "The lowest optical vibration's kinetic energy is 92% Ba, and the highest one's 94% H.", "The structure's symmetry forbids piezoelectricity.", "For comparison, the crystal was relaxed again and calculated wholly in PBEsol, with a U of 6.2 eV on Ni. Its volume there is 3.7% smaller. Its gap on the k-mesh is then 3.68 eV. That gives a mean electronic permittivity of 3.45 and a static one of 20.9, with the lowest vibration at 48 cm⁻¹. That relaxation, and any run in PBEsol with phonons or Berry phases, count in this record's times, but not in its values."]}, "run_times": {"this_property": ["r²SCAN+U finite-difference Γ-point phonons with their ground state (30 atoms, 36 k-points, spin-polarised): 15 min on 16 vCPUs (AMD EPYC).", "r²SCAN+U single point with Berry-phase polarisation, 46 runs (30 atoms, 48 k-points, spin-polarised): 13 to 25 s each on 16 vCPUs, summing to 13 min.", "HSE06 single point (30 atoms, 8 k-points, spin-polarised): 21 s on 16 vCPUs (AMD EPYC).", "HSE06 DFPT permittivity and Born charges with their ground state (30 atoms, 8 k-points, further k-points of its own for the field's response, spin-polarised): 5.2 min on 16 vCPUs (AMD EPYC).", "PBEsol+U single point, 2 runs (30 atoms, spin-polarised): 9 s (36 k-points) and 22 s (140 k-points) on 16 vCPUs (AMD EPYC).", "PBEsol+U relaxation (30 atoms, 36 k-points, spin-polarised, 7 steps): 20 s on 16 vCPUs (AMD EPYC).", "PBEsol+U single point with band energies, 2 runs (30 atoms, 140 k-points, spin-polarised): 28 s (bands at 29 k-points) and 56 s (bands at 139 k-points) on 16 vCPUs (AMD EPYC).", "PBEsol+U DFPT Γ-point phonons, permittivity and Born charges with their ground state (30 atoms, 36 k-points, further k-points of its own for the field's response, spin-polarised): 2.4 min on 16 vCPUs (AMD EPYC).", "Together these used 10 vCPU-hours."]}}